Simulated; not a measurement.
{"formula": "LaNp4O12", "space_group": "P-1", "property": "orbital make-up of the electronic states", "method": {"name": "r²SCAN+U (U = 1 eV on Np), with Löwdin's projections of the states", "program": "dft", "known_error": "We haven't tested it with a U on an f shell, and without a U another choice of orbitals often changes a share by 10 to 60% of itself, and typically moves a centre by 0.1 eV, or by 0.3 for an early metal's d and 0.7 for a metal's p."}, "notes": ["The DFT code projects the states on free atoms' orbitals, made orthogonal by Löwdin's method, and our own script averages over energy, so counts and shares are approximate.", "A shell's centre is the mean energy of the middle 80% of its filled states, over all its element's atoms, and its marks are the means around their 10% and 90% points. Its count includes its share of the bonds, so a formally empty shell has one too.", "What a shell has below the lowest energy that is counted, as in the 2s bands of N, O and F, is left out, so its count can be short.", "Energies are from the valence-band top, and states are counted down to −12 eV. A shell may have gaps between its marks, so its centre is a mean and needn't be a level. Weight in a distant band can pull a mark far out, and the centre too.", "The U lowers the filled states of the shell that it acts on and raises the empty ones, so these figures depend on its size.", "In reality the 5f states of Np are much changed by spin–orbit coupling and by correlation, which are left out, so their figures are only a rough guide.", "The shares of the highest filled and the lowest empty state are means over any states that are degenerate with them. Those within 0.3 eV can differ, since a flatter band nearby can outweigh that state.", "The rest of the states lies in shells that aren't named, such as most elements' outer s, or in no orbital, as between the atoms. Most metals' empty p shells aren't projected on, so their neighbours' counts and shares take in part of that weight.", "The d shells of La and Np are wide enough to take in part of the neighbours' states, so their weight in the filled states can be too high.", "The f shell of La is empty in the free atom, so its count is mixed in from other states, and its weight in the filled states depends much on the projection.", "The remaining notes are on the crystal's structure and ground state.", "The ground state's moments on neptunium are the spins alone, without the orbital moments that spin–orbit coupling brings. The real moments on neptunium, and their order, may be quite different, or they may vanish.", "With spin–orbit coupling a gap in r²SCAN+U is usually too narrow, so it needn't be nearer the real one than the gap without.", "r²SCAN+U can choose the wrong magnetic order, or give one to a crystal that really has none.", "With a U, an order of the f orbitals can distort a crystal far more than it really does."], "caution": "The crystal's structure or ground state is in some doubt; see the notes after the results.", "values": {"filled_shells": {"La 5d": {"electrons_per_atom": 1.0, "centre_eV": -3.31, "lower_mark_eV": -4.5, "upper_mark_eV": -1.7}, "La 4f": {"electrons_per_atom": 0.2, "centre_eV": -2.2, "lower_mark_eV": -3.6, "upper_mark_eV": -1.0}, "Np 6d": {"electrons_per_atom": 1.5, "centre_eV": -3.71, "lower_mark_eV": -4.7, "upper_mark_eV": -2.3}, "Np 5f": {"electrons_per_atom": 3.6, "centre_eV": -1.58, "lower_mark_eV": -3.4, "upper_mark_eV": -0.1}, "O 2p": {"electrons_per_atom": 4.5, "centre_eV": -2.84, "lower_mark_eV": -4.4, "upper_mark_eV": -1.4}}, "shares_within_0.3_eV_of_the_valence_band_top_percent": {"Np 5f": 79, "O 2p": 18, "Np 6d": 1, "the rest": 1}, "shares_within_0.3_eV_of_the_conduction_band_bottom_percent": {"Np 5f": 87, "O 2p": 8, "Np 6d": 1, "La 5d": 1, "the rest": 2}, "shares_of_the_highest_filled_state_percent": {"Np 5f": 76, "O 2p": 21, "Np 6d": 2, "the rest": 1}, "shares_of_the_lowest_empty_state_percent": {"Np 5f": 81, "O 2p": 8, "Np 6d": 6, "La 5d": 2, "La 4f": 1, "the rest": 2}}, "structure": {"cell": {"a": 7.182, "b": 7.217, "c": 7.221, "alpha": 109.7, "beta": 108.47, "gamma": 108.3}, "sites": [["La", "1a", 0, 0, 0], ["Np", "1b", 0, 0, 0.5], ["Np", "1c", 0, 0.5, 0], ["Np", "1d", 0.5, 0, 0], ["Np", "1h", 0.5, 0.5, 0.5], ["O", "2i", 0.0029, 0.7425, 0.3108], ["O", "2i", 0.2075, 0.1834, 0.416], ["O", "2i", 0.2157, 0.4299, 0.1692], ["O", "2i", 0.2405, 0.8144, 0.0466], ["O", "2i", 0.2602, 0.0541, 0.8241], ["O", "2i", 0.4394, 0.6962, 0.6932]], "relaxed_in": "r²SCAN+U (U = 1 eV on Np)", "starting_structure": "a calculated one from the Alexandria database"}, "ground_state": {"method": "r²SCAN+U", "program": "dft", "energy_above_hull_meV_per_atom": 62, "magnetic_order": "antiferromagnetic", "kind_of_order_is_decided_in_this_method": false}, "notes_on_the_results": {"notes": ["The remaining notes are on the crystal's structure and ground state.", "The crystal's relaxation began in space group I4/mmm with 17 atoms in the primitive cell, and didn't keep that symmetry.", "The magnetic order is undecided, since the lowest states are too close to rank with confidence.", "The electrons with a U may settle in several states, and this is the lowest that a search found in this cell.", "The ground state's band edges weren't searched for again with spin–orbit coupling, so its gap with that may be too wide."]}, "run_times": {"this_property": ["r²SCAN+U single point with density of states (34 atoms, 3×3×3 k-mesh, 7×7×7 k-mesh for the density of states, spin-polarised): 5.1 min on 16 vCPUs (Intel Xeon)."]}}